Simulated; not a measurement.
{"formula": "Ca2SnS3", "space_group": "P-3m1", "property": "band gap", "method": {"name": "HSE06, without phonons or spin–orbit coupling, but for the values that name the coupling", "program": "dft", "known_error": "In our tests on 150 semiconductors to which it gave 1 to 4 eV, HSE06 missed the measured gap by 0.3 eV on average, and was up to about 1 eV too narrow in ionic ones."}, "notes": ["The change that spin–orbit coupling makes to the gap is from HSE06 made self-consistent with it."], "values": {"band_gap_eV": 2.27, "gap_type": "direct", "valence_top_at": "A", "conduction_bottom_at": "A", "least_direct_gap_eV": 2.27, "band_gap_with_spin_orbit_eV": 2.23, "least_direct_gap_with_spin_orbit_eV": 2.23}, "structure": {"cell": {"a": 4.057, "c": 10.046}, "sites": [["Ca", "2d", "1/3", "2/3", 0.3372], ["Sn", "1a", 0, 0, 0], ["S", "1b", 0, 0, 0.5], ["S", "2d", "1/3", "2/3", 0.8244]], "relaxed_in": "r²SCAN", "starting_structure": "a calculated one from the Open Quantum Materials Database"}, "ground_state": {"method": "r²SCAN", "program": "dft", "energy_above_hull_meV_per_atom": 63, "band_gap_eV": 1.98, "band_gap_with_spin_orbit_eV": 1.94, "magnetic_order": "none"}, "notes_on_the_results": {"notes": ["The remaining notes are on the crystal's structure and ground state.", "Another structure of this formula, one from Alexandria in space group Immm, lies 9 meV per atom below the crystal."]}, "run_times": {"this_property": ["HSE06 single point (6 atoms, 72 k-points): 8 s on 16 vCPUs (AMD EPYC).", "HSE06 single point with band energies (6 atoms, 36 k-points, bands at 1 k-point): 11 s on 16 vCPUs (AMD EPYC).", "HSE06+SOC single point with band energies (6 atoms, 36 k-points, bands at 1 k-point): 28 s on 16 vCPUs (AMD EPYC).", "Together these used 13 vCPU-minutes."]}}